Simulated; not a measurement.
{"formula": "CaAg2TiS4", "space_group": "I-42m", "property": "Bader charges", "method": {"name": "r²SCAN, with Bader's analysis of the density", "program": "our DFT code", "known_error": "In our tests on over 100 crystals, our DFT code's and VASP's mean charges of an element differed by 0.01 e in the median, and by about 0.3 e at most, in perchlorates, where our DFT code's match a calculation with all the electrons."}, "notes": ["A Bader charge is not an oxidation state: in a salt it's usually smaller, and in an alloy it also counts how the atoms share the space.", "Our own script averages the atoms' charges, and gives any maximum of the density on a bond between two like atoms of a non-metal or metalloid to those atoms.", "The remaining notes are on the crystal's structure and ground state.", "r²SCAN puts Cu's and Ag's filled d levels too high, so such a compound's gap is typically 0.6 to 1.1 eV too narrow, and can close."], "values": {"mean_charges_e": {"Ag": 0.43, "Ca": 1.56, "Ti": 1.81, "S": -1.06}, "mean_basin_volumes_Å3": {"Ag": 22.6, "Ca": 15.6, "Ti": 10.4, "S": 30.7}}, "structure": {"cell": {"a": 6.052, "c": 10.598}, "sites": [["Ag", "4d", 0, 0.5, 0.25], ["Ca", "2a", 0, 0, 0], ["Ti", "2b", 0, 0, 0.5], ["S", "8i", 0.218, 0.218, 0.3775]], "relaxed_in": "r²SCAN", "starting_structure": "a calculated one from the Alexandria database"}, "ground_state": {"method": "r²SCAN", "program": "our DFT code", "energy_above_hull_meV_per_atom": 69, "magnetic_order": "none"}, "run_times": {"this_property": ["Our DFT code, r²SCAN single point with Bader charges (8 atoms, 200 k-points): 17 s on 4 vCPUs (AMD EPYC)."]}}